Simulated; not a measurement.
{"formula": "Mg2ZnS3", "space_group": "Cc", "property": "effective masses", "method": {"name": "r²SCAN without spin–orbit coupling or phonons, as the bare bands' conductivity masses, averaged over each edge's carriers at 300 K", "program": "The DFT code and BoltzTraP2 26.3.1", "known_error": "In our tests against HSE06 with spin–orbit coupling, r²SCAN's mean masses were 8% off for the electrons of 12 semiconductors and 13% off for the holes of nine, which were mostly too light."}, "notes": ["A carrier's mass is the harmonic mean over directions.", "The distance to the next band is the least at one k-point, among the states within 0.1 eV of the edge.", "The remaining notes are on the crystal's structure and ground state.", "The gap in r²SCAN is typically 20 to 30% too narrow, by our tests."], "structure": {"cell": {"a": 6.821, "b": 11.833, "c": 6.812, "beta": 109.32}, "sites": [["Mg", "4a", 0, 0.0836, 0], ["Mg", "4a", 0.0009, 0.2529, 0.5003], ["Zn", "4a", 0.0016, 0.4187, 0.0015], ["S", "4a", 0.366, 0.4156, 0.1201], ["S", "4a", 0.3794, 0.2439, 0.621], ["S", "4a", 0.3815, 0.0776, 0.1346]], "relaxed_in": "r²SCAN", "starting_structure": "a calculated one from the Alexandria database"}, "values": {"electron_mass_mₑ": 0.27, "electron_masses_by_direction_mₑ": {"at 22° from the normal to the ab plane": 0.26, "at 22° from a": 0.27, "along b": 0.27}, "electron_density_of_states_mass_mₑ": 0.26, "effective_density_of_conduction_states_at_300_K_per_cm3": 3.3e+18, "conduction_bottom_at": "Γ", "distance_to_the_next_conduction_band_eV": 1.09, "hole_mass_mₑ": 1.3, "hole_masses_by_direction_mₑ": {"at 6° from the normal to the ab plane": 1.0, "along b": 1.5, "at 6° from a": 1.6}, "hole_density_of_states_mass_mₑ": 3.3, "effective_density_of_valence_states_at_300_K_per_cm3": 1.5e+20, "valence_top_at": "Γ", "distance_to_the_next_valence_band_eV": 0.0}, "ground_state": {"method": "r²SCAN", "program": "dft", "energy_above_hull_meV_per_atom": 31, "magnetic_order": "none"}, "run_times": {"this_property": ["r²SCAN single point with band energies, 5 runs (12 atoms, 36 k-points): from 15 s (bands at 68 k-points) to 49 s (bands at 320 k-points) on 16 vCPUs, summing to 2.6 min.", "BoltzTraP2, band interpolation and Boltzmann transport (12 atoms, 5 bands, 584 irreducible k-points): 6 s on 4 vCPUs (Intel Xeon).", "Together these used 43 vCPU-minutes."]}}